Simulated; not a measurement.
{"formula": "K2SbB3O8", "space_group": "P2_1/c", "property": "Mössbauer parameters", "of": {"nucleus": "121Sb"}, "method": {"name": "r²SCAN", "program": "dft", "known_error": "In our tests its isomer shifts missed 16 measured ones by 0.5 mm/s on average, and its quadrupole couplings missed 83 measured ones of various elements, three of them Sb's, by 10% in the median."}, "notes": ["The parameters are for atoms at rest. Velocities are for the γ ray of 37.13 keV. The coupling is eQVzz, for the ground level's tabulated quadrupole moment Q of −543 mb (Stone, IAEA, INDC(NDS)-0833, 2021).", "The isomer shift is against InSb, from the density at the nucleus by a straight line that is fitted to the measured shifts of 16 sites. In our tests that line put InSb itself at +0.47 mm/s, and not at zero. How well it ranks similar crystals hasn't been tested.", "Spin–orbit coupling is left out, which can move the gradients at and beside Sb. In our tests it moved some heavy elements' by next to nothing, and Bi's in Bi₂Se₃ by over half.", "The remaining notes are on the crystal's structure and ground state.", "The gap in r²SCAN is typically 20 to 30% too narrow, by our tests."], "structure": {"cell": {"a": 5.909, "b": 11.09, "c": 10.973, "beta": 103.23}, "sites": [["K", "4e", 0.2015, 0.1006, 0.4073], ["K", "4e", 0.2512, 0.1039, 0.0165], ["Sb", "4e", 0.3684, 0.6758, 0.7161], ["B", "4e", 0.1005, 0.1585, 0.7068], ["B", "4e", 0.2404, 0.7356, 0.4424], ["B", "4e", 0.3257, 0.5354, 0.1966], ["O", "4e", 0.0114, 0.7418, 0.8948], ["O", "4e", 0.05, 0.6278, 0.7088], ["O", "4e", 0.1571, 0.0466, 0.646], ["O", "4e", 0.2687, 0.6542, 0.1732], ["O", "4e", 0.303, 0.6459, 0.532], ["O", "4e", 0.3111, 0.2157, 0.7818], ["O", "4e", 0.4176, 0.7085, 0.9002], ["O", "4e", 0.4567, 0.5, 0.7394]], "relaxed_in": "r²SCAN", "starting_structure": "a measured one from the Crystallography Open Database"}, "values": {"sites": {"Sb": {"isomer_shift_mm_per_s": 8.55, "quadrupole_coupling_mm_per_s": 5.97, "Vzz_1e21_V_per_m2": -13.6, "asymmetry": 0.21, "Vzz_axis": "towards a neighbouring O"}}}, "ground_state": {"method": "r²SCAN", "program": "dft", "energy_above_hull_meV_per_atom": 0, "magnetic_order": "none"}, "notes_on_the_results": {"notes": ["By Löwdin's projections, Sb's valence shell holds 0.96 s and 1.72 p electrons, of which the p orbital along the axis of Vzz holds 0.58 electrons, and the two across it 0.57 each on average. These counts move charge from anions to cations, so they compare only between sites with like neighbours, and to about 0.03 electron. In our tests an imbalance of under 0.2 electron followed the gradient poorly. In a few test crystals an s electron was worth about −19 mm/s of shift, and a p electron +1."]}, "run_times": {"this_property": ["r²SCAN single point with electric field gradients (56 atoms, 60 k-points): 37 s on 16 vCPUs (Intel Xeon).", "r²SCAN single point (56 atoms, 60 k-points): 84 s on 16 vCPUs (Intel Xeon).", "Together these used 32 vCPU-minutes."]}}